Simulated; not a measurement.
{"formula": "YSc2Te4", "space_group": "C2/m", "property": "plasma frequency and Fermi velocity", "method": {"name": "r²SCAN+rVV10", "program": "The DFT code and BoltzTraP2 26.3.1", "known_error": "In our tests on 28 metals, its plasma frequencies missed the measured ones by 13% in the median and were mostly too high, most of all in the magnets Fe and FeSn, at 1.7 and 2.6 times the measured."}, "notes": ["BoltzTraP2 interpolated the bands from 282 irreducible k-points. The sums over the Fermi surface are at 300 K, without spin–orbit coupling. The plasma frequency is Drude's, unscreened. All electrons are taken to have one mean free path λ, which isn't calculated. Correlations that make electrons heavier are left out."], "structure": {"cell": {"a": 15.739, "b": 4.182, "c": 7.232, "beta": 116.53}, "sites": [["Y", "2a", 0, 0, 0], ["Sc", "4i", 0.2538, 0, 0.2726], ["Te", "4i", 0.1247, 0, 0.464], ["Te", "4i", 0.3639, 0, 0.0289]], "relaxed_in": "r²SCAN+rVV10", "starting_structure": "a calculated one from the Alexandria database"}, "values": {"plasma_frequency_eV": 1.94, "rms_fermi_velocity_1e5_m_per_s": 2.92, "resistivity_times_mean_free_path_1e-16_ohm_m2": 41.4, "lowest_plasma_frequency_eV": 1.1, "highest_plasma_frequency_eV": 2.52, "resistivity_times_mean_free_path_along_best_axis_1e-16_ohm_m2": 28.0, "resistivity_times_mean_free_path_along_worst_axis_1e-16_ohm_m2": 93.3}, "ground_state": {"method": "r²SCAN+rVV10", "program": "dft", "energy_above_hull_meV_per_atom": 27, "magnetic_order": "none"}, "notes_on_the_results": {"notes": ["The plasma frequency is 2.52 eV along b, 1.94 along c and 1.10 normal to the bc plane, with a root mean square of 1.94. On their own k-mesh, these sums have 0.51 states per eV and atom at the Fermi level.", "The resistivity times λ is 28.0 × 10⁻¹⁶ Ω m² along b, 38.3 at 4° from c and 93.3 at 4° from the normal to the bc plane, with a harmonic mean of 41.4."]}, "run_times": {"this_property": ["r²SCAN+rVV10 single point with band energies, 3 runs (7 atoms, 240 k-points): from 10 s (bands at 112 k-points) to 12 s (bands at 320 k-points) on 16 vCPUs (AMD EPYC), summing to 33 s.", "BoltzTraP2, band interpolation and Boltzmann transport, 2 runs (7 atoms, 2 bands): 2 s (112 irreducible k-points) and 2 s (282 irreducible k-points) on 4 vCPUs (AMD EPYC).", "Together these used 9.1 vCPU-minutes."]}}